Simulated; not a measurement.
{"formula": "Cs3(BH4)(B12H12)", "space_group": "P23", "property": "Pockels effect", "method": {"name": "r²SCAN perturbation theory for χ⁽²⁾, the Raman tensors, the Born charges and the vibrations at Γ, in a clamped cell at 0 K and at low optical frequency", "program": "The DFT code, with our own scripts for combining those by Veithen, Gonze and Ghosez's formula", "known_error": "In our tests of χ⁽²⁾, from which the electrons' part follows, on 17 crystals with gaps over 1.5 eV in r²SCAN, a main entry was typically 15% from the one measured with infrared light and at worst 3 times it, in NaNO₂, and small entries were far rougher."}, "notes": ["The electrons' response keeps r²SCAN's own gap, which is about 5.6 eV on its k-mesh, though a mesh can miss the band edges. The electrons' part of r doesn't rest on the vibrations, and is given for its own best directions.", "The groups that contain hydrogen are held in one orientation here. In a real crystal such groups often turn or are disordered, which can average their share of the effect away.", "The remaining notes are on the crystal's structure and ground state.", "The gap in r²SCAN is typically 20 to 30% too narrow, by our tests."], "structure": {"cell": {"a": 7.804}, "sites": [["Cs", "3c", 0, 0.5, 0.5], ["B", "1b", 0.5, 0.5, 0.5], ["B", "12j", 0, 0.1132, 0.184], ["H", "4e", 0.4089, 0.4089, 0.4089], ["H", "12j", 0, 0.1893, 0.3166]], "relaxed_in": "r²SCAN", "starting_structure": "a calculated one from the Materials Cloud three-dimensional crystals database, as copied in the data set Massive Atomic Diversity"}, "values": {"largest_r_pm_per_V": null, "largest_n3r_pm_per_V": null, "largest_n3r_over_the_permittivity_along_the_field_pm_per_V": null, "largest_electrons_part_pm_per_V": 0.02, "refractive_index": 1.541}, "ground_state": {"method": "r²SCAN", "program": "dft", "energy_above_hull_meV_per_atom": 33, "magnetic_order": "none"}, "notes_on_the_results": {"notes": ["No r is given. A vibration at Γ is imaginary, at 61i cm⁻¹, so in r²SCAN the crystal would distort, unless zero-point motion or heat holds it. The ions' response is given only at a minimum. That vibration's kinetic energy is 78% B and 22% H. Moving the atoms along the vibration at 61i cm⁻¹ would lower the space group to R3 or P2, or further, depending on how its components are combined."]}, "run_times": {"this_property": ["r²SCAN DFPT Raman tensors and χ⁽²⁾ with their ground state (32 atoms, 2×2×2 k-mesh, 3×3×3 k-mesh for the density and further k-points of its own for the field's response): 40 s on 16 vCPUs (AMD EPYC).", "r²SCAN DFPT Γ-point phonons, permittivity and Born charges with their ground state (32 atoms, 3×3×3 k-mesh, further k-points of its own for the field's response): 51 s on 16 vCPUs (AMD EPYC).", "Together these used 24 vCPU-minutes."]}}